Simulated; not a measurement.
{"property": "binding of a point defect to a dislocation", "host": "GaAs", "host_structure": "zinc-blende", "dislocation": "90° Shockley partial", "burgers_vector": "1/6⟨112⟩, 2.31 Å long", "line": "⟨110⟩", "glide_plane": "{111}", "core": "Ga core", "form": "glide set, with the double-period reconstruction", "defect": "Cu in place of Ga", "series": ["Substitutes for Ga, and its vacancy, at the 90° Shockley partial (Ga core; double period) in GaAs, by defect", "Cu in place of Ga at the dislocations of GaAs, by dislocation"], "definition": "The defect's energy in the perfect crystal less that at its best place found at the core, each over the same cell without it, so that a positive value means attraction. The defect is defined by the atoms added and removed, and may take any shape. The main value has the Fermi level at the middle of each method's own gap, and on each side the charge that HSE06 makes stable there, among those found. The cores' own bands keep their filling.", "cell": "A periodic cell of 576 atoms, 16.0 Å long along the line, has two straight dislocations of opposite sign, joined by a ribbon of intrinsic stacking fault. Each lies 20 Å from the nearest other, and the cell was strained to cancel its mean stress, except along the line. The two cores are chemically unlike, and can carry opposite charges, which shifts each one's electrostatic potential. One dislocation takes the defect.", "method": "Plane-wave PAW DFT in our DFT code, at 0 K, with no vibrations or spin–orbit coupling. Every run has a cutoff of 330 eV (the middle of its fade, and below the program's default for many elements), with our DFT code's larger frozen core for As, and Gaussian smearing of 0.01 eV. r²SCAN relaxed the structures, at its own lattice. The values in HSE06 and a dielectric-dependent r²SCAN hybrid (8.6% exact exchange, which is 1/ε∞ in r²SCAN) are single points on those. Each supercell's energy follows our DFT code's search for lower electronic states, magnetic ones included. The reference is a perfect supercell of 576 atoms with the same length along the line. Forces are under 0.02 eV/Å, at the k-point (¼, ¼, ¼). Charged cells have Kumagai and Oba's correction, with r²SCAN's static permittivity (a mean of 13.7), and the two cells are aligned by the potential at the atoms farthest from the cores. A charge counts only where our own test finds its carriers bound to the defect, and not spread through the cell or along a core. A carrier that only a hybrid's own relaxation would trap is missed.", "search": "At the core the learned potential PET-MAD made 64 relaxations, from unlike sites and from random leaps. At each charge of the main search another learned potential relaxed 44 starts. DFT relaxed 36 structures: the lowest of those and some sites picked for their strain or bonding, and at other charges its own lowest and some with a bond opened, and some for their likeness to the crystal's best. The perfect crystal was searched likewise, with 9 in DFT.", "known_errors": "This kind of calculation missed its small check against measurements. In Si, r²SCAN binds neutral O 44% and neutral B 90% more strongly than measured, and neutral Au 53% more weakly, though measurements average over sites. A weaker check of sites, mostly against images of nitride alloys, passed with 9 of 10: in eight cases in GaN, AlN and diamond (four from one experiment) r²SCAN puts the solute on the observed side of the core, as its size alone would, and in GaN it picks the dislocation that gathers more Al, but not the one that gathers more Mg. Binding energies in other hosts, and the charge levels, are unchecked. In 15 repeats, a cell with 1.8 times the atoms changed r²SCAN's binding by 0.025 eV (3%) on average, and by up to 0.08 eV (20%) for a charged dopant in GaAs. In 5, a longer line changed it by 0.016 eV (1%) on average. In 29 random cases, two searches from different seeds, one twice as wide and neither with exchanges of atoms, gave main values within 0.05 eV in 25. For a vacancy and an interstitial in SiC they differed by 0.6 and 0.7 eV (19 and 66%). In 6 cases the energy at some charge differed by over 0.1 eV, so the other charges and the levels are less sure. On 67 bindings in 14 semiconductors, r²SCAN in VASP differed by 0.024 eV (2%) on average, and at most by 0.18 eV (43%), for Cu in InP. That leaves out five in which VASP ended in another spin state, and those in which it gave no value. In 58 tests of r²SCAN, PBEsol and RPBE on small cells, these settings gave forces within 0.5% of those at 600 eV with the default cores.", "charge": {"at_the_core": 0, "in_the_perfect_crystal": -2}, "binding_energy_eV": {"r²SCAN": 0.71, "HSE06": 0.81, "dielectric-dependent r²SCAN hybrid": 0.73}, "by_charge": {"+3": {"r²SCAN at the core": "3 As + 1 Ga at 2.31–2.75 Å, 1.0 μB, but not stable while the clean core is neutral, so the core itself may hold these carriers", "r²SCAN in the perfect crystal": "leaves holes in a band"}, "+2": {"r²SCAN at the core": "3 As + 1 Ga at 2.33–2.69 Å, 0.0 μB", "r²SCAN in the perfect crystal": "4 As at 2.35–2.38 Å, 0.0 μB, and metastable, as freeing carriers to a band gains 0.09 eV"}, "+1": {"r²SCAN at the core": "3 As + 1 Ga at 2.32–2.69 Å, 1.0 μB", "r²SCAN in the perfect crystal": "4 As at 2.36–2.38 Å, 1.0 μB"}, "0": {"r²SCAN at the core": "3 As + 1 Ga at 2.32–2.64 Å, 0.0 μB", "r²SCAN in the perfect crystal": "4 As at 2.36–2.37 Å, 0.0 μB", "binding_eV": {"r²SCAN": 1.14, "HSE06": 1.56}}, "−1": {"r²SCAN at the core": "4 As at 2.39–2.44 Å, 1.0 μB, and metastable, as freeing carriers to a band gains 0.08 eV", "r²SCAN in the perfect crystal": "4 As at 2.36–2.37 Å, 1.0 μB"}, "−2": {"r²SCAN at the core": "4 As at 2.35–2.41 Å, 0.0 μB", "r²SCAN in the perfect crystal": "4 As at 2.35 Å, 0.0 μB"}}, "charge_levels": {"about": "Transitions between the charges that count, in eV above the perfect crystal's valence edge, so with no shallow, hydrogen-like ones. HSE06 has only the charges that r²SCAN makes stable, or nearly so, in or near its gap, at the core or in the crystal. The core's are given only within the window in which the clean core stays neutral, as judged by the clean array's bands and by opening a bond to trap two carriers. Here it's narrowed by a deeper trap, which separate runs found by relaxing a guest's charged form without the guest.", "r²SCAN": {"crystal's_gap": 0.96, "in_the_perfect_crystal": {"+1/0": 0.01, "0/−1": 0.12, "−1/−2": 0.4}, "window": [0.25, 0.82], "at_the_core": {"+2/0": 0.33}, "binding_eV_with_the_Fermi_level_at_the_window's_ends": [0.02]}, "HSE06": {"crystal's_gap": 1.36, "in_the_perfect_crystal": {"0/−1": 0.12, "−1/−2": 0.49}, "window": [0.48, 1.19], "at_the_core": {"+2/0": 0.6}}}, "by_place": {"about": "r²SCAN's binding at each unlike place that it relaxed, with the charge 0 there and in the perfect crystal. It leaves out 2 where the defect didn't hold that charge or the other dislocation changed, which may be lower.", "columns": ["x from the core's middle (Å)", "y", "the clean site's volume (% over the crystal's)", "nearest atoms", "binding (eV)"], "rows": [[2.9, 0.6, 3.8, "3 As + 1 Ga at 2.32–2.64 Å", 1.14], [-3.0, 0.6, 2.7, "3 As + 1 Ga at 2.32–2.60 Å", 1.14], [-0.5, 0.6, 0.2, "3 As + 1 Ga at 2.32–2.69 Å", 1.09], [0.4, 0.6, 0.2, "3 As + 1 Ga at 2.30–2.73 Å", 1.02], [-0.5, 0.6, -0.3, "3 As + 1 Ga at 2.31–2.69 Å", 1.02], [3.6, -2.9, 2.9, "4 As at 2.36–2.40 Å", 0.6], [-0.2, -2.8, 6.9, "4 As at 2.40–2.44 Å", 0.5], [2.2, 3.8, -5.1, "4 As at 2.32–2.37 Å", 0.02]]}, "structures_in_r²SCAN": {"about": "Of the main states. Atoms are given in Å from the guest, with z along the line, and at the core y normal to {111}. The crystal's nearest neighbours are 2.45 Å apart. A Löwdin charge depends on its basis, and suits only a comparison of the two places.", "clean_core": {"period_ang": 8.02, "in_8.02_ang_of_line": {"rings_of_3_4_5_or_7_atoms": {"5": 4, "7": 8}, "atoms_without_their_four_usual_neighbours": {"Ga bonded to 3 As and 1 Ga": 4}}, "shortest_and_longest_bonds_ang": {"Ga–As": [2.4, 2.6], "Ga–Ga": [2.47, 2.47]}, "least_and_greatest_bond_angle_deg": [92, 136]}, "at_the_core": {"ang_from_the_core's_middle": 3.0, "side": "the extra half-plane's (compressed)", "clean_site's_Voronoi_volume_percent_over_the_crystal's": 3.8, "clean_site's_neighbours": {"As": 3, "Ga": 1}, "nearest_atoms": "3 As + 1 Ga at 2.32–2.64 Å", "ang_off_its_site": 0.12, "host_atoms_that_moved_over_0.3_bonds": 0, "Lowdin_charge_e": 0.75, "moment_added_to_the_cell_muB": 0.0, "atoms": ["Cu 0.00 0.00 0.00", "As 0.99 -1.02 1.83", "As 0.26 2.32 -0.19", "As 0.99 -0.93 -1.98", "Ga -2.25 0.07 1.38", "As -3.46 -0.94 -0.51", "Ga -0.71 3.24 1.80", "Ga 3.36 -0.21 1.80", "Ga -0.72 3.14 -2.23", "Ga 0.13 -0.21 3.93", "Ga 0.71 -3.45 1.82", "Ga 3.36 -0.22 -2.15", "Ga 2.57 3.08 -0.19", "Ga 0.73 -3.36 -2.14", "Ga 0.16 -0.23 -4.13", "As -2.97 2.39 1.77", "As -2.17 -1.01 3.61"]}, "in_the_perfect_crystal": {"nearest_atoms": "4 As at 2.35 Å", "ang_off_its_site": 0.0, "host_atoms_that_moved_over_0.3_bonds": 0, "Lowdin_charge_e": 0.74, "moment_added_to_the_cell_muB": 0.0, "charge_correction_eV": 0.22, "atoms": ["Cu 0.00 0.00 0.00", "As 1.11 -0.79 -1.92", "As 1.11 -0.78 1.92", "As 0.00 2.35 0.00", "As -2.22 -0.78 0.00", "Ga -1.12 3.26 -1.94", "Ga -3.45 -0.03 -1.94", "Ga 0.05 -0.03 -3.96", "Ga -2.33 -3.20 0.00", "Ga -1.12 3.26 1.94", "Ga 2.24 3.26 0.00", "Ga -3.45 -0.03 1.95", "Ga 0.05 -0.03 3.96", "Ga 1.17 -3.20 -2.02", "Ga 1.17 -3.20 2.02", "Ga 3.41 -0.03 2.02", "Ga 3.41 -0.03 -2.02"]}}, "run_times": ["r²SCAN relaxation of the host alone in the dipole's cell, with a search for lower electronic states, in our DFT code (576 atoms): 49 s on one H100.", "a search of a defect's sites and shapes, with the learned potential PET-MAD, 2 runs (576 atoms): 121 to 374 s each on 16 vCPUs (AMD EPYC, Intel Xeon).", "r²SCAN relaxation of the defect in the dipole's cell, with a search for lower electronic states, in our DFT code, 17 runs (576 atoms): 70 to 171 s each on one H100.", "r²SCAN relaxation of the defect in the dipole's cell, with a search for lower electronic states, in our DFT code, 19 runs (576 atoms): 64 to 187 s each on one H200.", "relaxations with a learned potential, and not DFT, 12 runs (576 atoms): 3 to 12 s each on one shared H100.", "r²SCAN relaxation of the host after the guest has left, in the dipole's cell, with a search for lower electronic states, in our DFT code (576 atoms): 50 s on one H200.", "r²SCAN relaxation of the host after the guest has left, in the dipole's cell, with a search for lower electronic states, in our DFT code, 3 runs (576 atoms): 70 to 80 s each on one H100.", "HSE06 single point of the defect in the dipole's cell, with a search for lower electronic states, in our DFT code, 2 runs (576 atoms): 133 to 137 s each on one H100.", "HSE06 single point of the host alone in the dipole's cell, with a search for lower electronic states, in our DFT code (576 atoms): 87 s on one H200.", "HSE06 single point of the defect in the dipole's cell, with a search for lower electronic states, in our DFT code, 3 runs (576 atoms): 108 to 117 s each on one H200.", "r²SCAN relaxation of carriers that the clean core traps, in the dipole's cell, with a search for lower electronic states, in our DFT code, 2 runs (576 atoms): 49 to 93 s each on one H200.", "HSE06 single point of carriers that the clean core traps, in the dipole's cell, with a search for lower electronic states, in our DFT code (576 atoms): 87 s on one H200.", "dielectric-dependent r²SCAN hybrid single point of the defect in the dipole's cell, with a search for lower electronic states, in our DFT code (576 atoms): 150 s on one H200.", "dielectric-dependent r²SCAN hybrid single point of the host alone in the dipole's cell, with a search for lower electronic states, in our DFT code (576 atoms): 120 s on one H200.", "r²SCAN relaxation of the host alone in the perfect supercell, with a search for lower electronic states, in our DFT code (576 atoms): 41 s on one H100.", "r²SCAN relaxation of the defect in the perfect supercell, with a search for lower electronic states, in our DFT code, 5 runs (576 atoms): 65 to 172 s each on one H200.", "r²SCAN relaxation of the defect in the perfect supercell, with a search for lower electronic states, in our DFT code, 4 runs (576 atoms): 64 to 210 s each on one H100.", "HSE06 single point of the defect in the perfect supercell, with a search for lower electronic states, in our DFT code, 2 runs (576 atoms): 793 to 1,177 s each on one H100.", "HSE06 single point of the host alone in the perfect supercell, with a search for lower electronic states, in our DFT code (576 atoms): 87 s on one H200.", "HSE06 single point of the defect in the perfect supercell, with a search for lower electronic states, in our DFT code, 3 runs (576 atoms): 114 to 195 s each on one H200.", "dielectric-dependent r²SCAN hybrid single point of the defect in the perfect supercell, with a search for lower electronic states, in our DFT code (576 atoms): 141 s on one H100.", "dielectric-dependent r²SCAN hybrid single point of the host alone in the perfect supercell, with a search for lower electronic states, in our DFT code (576 atoms): 114 s on one H200."]}